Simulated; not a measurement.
{"material": "amorphous Si₈₃Zn₁₇ oxide", "family": "silicate glasses and oxynitrides", "design": {"base": "Si", "second": "Zn", "second_percent": 17, "third": null, "third_percent": 0, "fourth": null, "fourth_percent": 0, "nitrogen": 0}, "nominal_atomic_percent": {"O": 64.66, "Si": 29.33, "Zn": 6.01}, "method": "One cell of this glass, which learned potentials quenched from the melt and DFT then relaxed. One cell's values scatter about the glass's. Springs kept the hot anions from pairing. So fast a quench leaves more disorder than a real glass has, and the composition may really crystallise or unmix. VASP then calculated the cells in r²SCAN+rVV10 at one k-point, without spin. A learned potential proposes how the ions follow a strain or a field, and directions in which it slides are pinned. That can leave one cell's modulus a fifth too high. The moduli are Voigt's averages, an upper bound. Neighbours are counted within 1.32 times the cation's usual distance to its three nearest anions, and their means are over the cations. The mean bond length averages each kind of bond's median. The formation energy is from the elements' crystals and molecules, with no correction. The electrons' responses are plain r²SCAN's. The spectrum is of independent electrons on a finer mesh, with the empty bands raised by HSE06's shift. Tauc's line is fitted where α is 30,000 to 200,000 per cm, and no gap is given where it ends well below the cells' lowest transitions. The index is at 633 nm, from ε∞ in a finite field, with that spectrum's dispersion.", "check_against_measurements": {"summary": "Against measurements on dense films and bulk glasses of oxides and oxynitrides, this method's mean error, and its root-mean-square error in a change, were: density 1% low and 5% (45 cases); Young's modulus 18% low and 21% (29 cases); index 1% high and 3% (34 cases); dielectric constant κ 3% low and 37% (76 cases); Tauc gap 13% low and 23% (31 cases, and 1 with no value). Over amorphous materials of all sorts, they were 1% high and 2% for 50 bond lengths, and 1% high and 13% for 53 coordination numbers. No formation energy or thermal conductivity was compared.", "properties": {"density": {"bar": "met", "least_change_taken_as_resolved": "12%"}, "Young's modulus": {"bar": "missed, with an error in a change of 21% (23% among films), against a bar of 11% and 64% for predicting no change", "least_change_taken_as_resolved": "26%"}, "refractive index": {"bar": "missed, with an error in a change of 4.1% among films, against a bar of 3.5% and 19% for predicting no change", "least_change_taken_as_resolved": "7%"}, "dielectric constant κ": {"bar": "missed, with an error in a change of 37% (45% among films), against a bar of 15% and 90% for predicting no change", "least_change_taken_as_resolved": "57%"}, "Tauc gap": {"bar": "missed, with an error in a change of 23%, against a bar of 9% and 39% for predicting no change", "least_change_taken_as_resolved": "26%"}, "mean bond length": {"bar": "missed, with an error in a change of 2.7% among films, against a bar of 2% and 22% for predicting no change", "least_change_taken_as_resolved": "4%"}, "mean coordination number": {"bar": "missed, with an error in a change of 13% (15% among films), against a bar of 10% and 69% for predicting no change", "least_change_taken_as_resolved": "17%"}}}, "atoms_in_the_cell": {"O": 64, "Si": 29, "Zn": 6}, "density_g_per_cm3": 2.539, "youngs_modulus_gpa": 63.446, "mean_coordination": 3.943, "mean_bond_length_angstrom": 1.675, "formation_energy_ev_per_atom": -2.778, "static_dielectric_constant": 4.651, "refractive_index": 1.504, "tauc_gap_ev": 5.228, "bulk_modulus_gpa": 38.551, "shear_modulus_gpa": 25.882, "electronic_dielectric_constant": 2.235, "hse06_gap_between_levels_at_gamma_ev": 5.186, "failures": [], "structure_from_the_learned_potential": {"cubic_cell_side_angstrom": 11.387, "positions_angstrom": {"O": [[11.386, 1.368, 7.02], [4.619, 4.743, 2.697], [8.397, 8.814, 10.229], [2.15, 8.558, 3.434], [2.489, 2.666, 4.942], [1.849, 9.75, 6.389], [10.205, 7.251, 8.767], [1.186, 3.212, 8.525], [6.669, 4.397, 4.314], [9.1, 10.352, 3.237], [6.636, 3.16, 1.969], [4.856, 2.431, 3.798], [11.198, 4.464, 3.46], [11.282, 7.009, 3.333], [9.477, 3.607, 8.513], [2.133, 0.768, 8.392], [7.614, 6.245, 6.055], [4.406, 9.106, 10.981], [9.739, 5.876, 1.557], [8.546, 3.336, 0.138], [3.457, 6.935, 1.828], [2.828, 9.065, 8.785], [4.503, 2.012, 8.008], [2.395, 5.158, 9.706], [4.907, 4.361, 9.139], [4.363, 9.862, 4.835], [0.369, 8.913, 1.512], [6.759, 11.37, 3.353], [4.329, 9.372, 2.206], [4.071, 10.819, 7.298], [8.274, 1.033, 1.52], [9.855, 10.986, 5.69], [8.186, 6.177, 9.887], [9.302, 11.198, 10.723], [10.244, 10.767, 8.278], [7.697, 9.983, 1.114], [1.884, 2.961, 11.075], [4.085, 8.183, 6.722], [2.404, 10.415, 0.705], [4.951, 0.073, 0.757], [4.196, 0.157, 9.787], [5.82, 2.086, 10.309], [4.536, 7.445, 4.142], [9.039, 5.671, 4.092], [7.904, 8.084, 7.814], [1.998, 8.09, 10.959], [8.772, 1.426, 7.267], [9.131, 3.149, 2.7], [6.769, 10.998, 10.256], [4.172, 6.926, 9.646], [11.207, 4.477, 10.338], [8.53, 3.807, 6.046], [10.908, 1.829, 4.071], [2.119, 4.745, 1.571], [6.905, 3.081, 8.054], [4.324, 5.091, 0.156], [2.748, 2.363, 2.188], [9.033, 8.534, 5.338], [0.172, 2.746, 1.603], [11.202, 1.267, 9.683], [3.179, 0.399, 3.704], [0.309, 10.115, 10.505], [6.498, 8.54, 5.624], [11.28, 9.463, 4.13]], "Si": [[1.315, 4.013, 9.96], [3.748, 0.614, 8.316], [9.984, 0.399, 7.033], [0.836, 1.666, 8.421], [7.918, 11.04, 2.356], [0.539, 8.436, 3.06], [5.55, 2.901, 8.896], [5.5, 0.521, 10.655], [3.647, 8.064, 2.944], [8.402, 3.014, 7.451], [4.004, 10.121, 0.787], [10.278, 5.757, 3.039], [9.753, 9.8, 4.599], [8.68, 7.591, 9.176], [3.628, 5.35, 1.59], [10.71, 2.983, 3.005], [3.155, 9.43, 7.248], [10.613, 11.07, 9.829], [1.704, 3.189, 1.299], [8.011, 10.199, 10.936], [3.362, 8.258, 10.059], [1.234, 9.367, 0.223], [3.265, 2.023, 3.703], [7.967, 5.004, 5.08], [4.927, 8.472, 5.37], [8.117, 2.64, 1.56], [7.824, 7.848, 6.216], [3.981, 5.367, 9.992], [5.727, 3.68, 3.212]], "Zn": [[10.081, 5.41, 8.929], [8.737, 5.416, 0.121], [5.015, 11.131, 3.595], [2.421, 10.397, 4.761], [9.954, 2.901, 10.328], [0.823, 2.067, 5.313]]}}, "structure_relaxed_by_dft": {"cubic_cell_side_angstrom": 11.342, "positions_angstrom": {"O": [[11.325, 1.375, 6.98], [4.564, 4.711, 2.69], [8.4, 8.813, 10.171], [2.15, 8.516, 3.434], [2.464, 2.718, 4.909], [1.776, 9.716, 6.394], [10.209, 7.254, 8.718], [1.18, 3.228, 8.451], [6.62, 4.372, 4.308], [9.078, 10.319, 3.206], [6.598, 3.173, 1.951], [4.829, 2.391, 3.769], [11.168, 4.37, 3.476], [11.273, 6.933, 3.359], [9.472, 3.606, 8.467], [2.126, 0.782, 8.335], [7.588, 6.211, 6.025], [4.41, 9.102, 10.956], [9.768, 5.789, 1.548], [8.511, 3.323, 0.131], [3.45, 6.918, 1.814], [2.801, 9.069, 8.784], [4.496, 2.014, 7.954], [2.394, 5.175, 9.628], [4.896, 4.378, 9.07], [4.284, 9.787, 4.831], [0.356, 8.849, 1.524], [6.708, 11.269, 3.368], [4.343, 9.342, 2.223], [4.047, 10.768, 7.258], [8.169, 1.013, 1.498], [9.798, 10.942, 5.666], [8.184, 6.169, 9.85], [9.273, 11.187, 10.703], [10.221, 10.716, 8.26], [7.65, 9.916, 1.108], [1.914, 2.949, 10.983], [4.012, 8.126, 6.722], [2.398, 10.372, 0.752], [4.929, 0.115, 0.774], [4.174, 0.176, 9.75], [5.786, 2.119, 10.27], [4.525, 7.382, 4.144], [9.011, 5.614, 4.061], [7.889, 8.061, 7.78], [2.009, 8.05, 10.944], [8.728, 1.407, 7.266], [9.093, 3.076, 2.697], [6.744, 10.987, 10.218], [4.19, 6.936, 9.61], [11.181, 4.476, 10.293], [8.518, 3.763, 5.999], [10.944, 1.713, 3.971], [2.083, 4.73, 1.542], [6.894, 3.095, 8.018], [4.297, 5.073, 0.14], [2.721, 2.34, 2.159], [8.984, 8.49, 5.291], [0.151, 2.73, 1.523], [11.167, 1.281, 9.646], [3.115, 0.399, 3.726], [0.32, 10.087, 10.494], [6.444, 8.507, 5.636], [11.246, 9.414, 4.127]], "Si": [[1.329, 4.018, 9.887], [3.739, 0.619, 8.271], [9.942, 0.386, 7.015], [0.831, 1.677, 8.372], [7.86, 10.976, 2.349], [0.545, 8.371, 3.067], [5.533, 2.915, 8.845], [5.473, 0.554, 10.623], [3.654, 8.032, 2.947], [8.387, 3.003, 7.423], [4.005, 10.104, 0.818], [10.275, 5.681, 3.042], [9.712, 9.76, 4.572], [8.679, 7.579, 9.135], [3.596, 5.333, 1.572], [10.679, 2.904, 2.956], [3.097, 9.396, 7.233], [10.585, 11.039, 9.811], [1.694, 3.167, 1.251], [7.982, 10.179, 10.892], [3.364, 8.253, 10.037], [1.235, 9.324, 0.252], [3.223, 2.023, 3.686], [7.936, 4.965, 5.054], [4.875, 8.41, 5.381], [8.066, 2.623, 1.541], [7.787, 7.815, 6.19], [3.977, 5.375, 9.929], [5.683, 3.659, 3.2]], "Zn": [[10.099, 5.406, 8.867], [8.725, 5.409, 0.12], [4.962, 11.104, 3.655], [2.323, 10.339, 4.739], [9.928, 2.897, 10.295], [0.8, 2.107, 5.295]]}}, "run_times": ["melt and quench on the learned potential PET-MAD-S 1.6, 6 runs (99 atoms): 3,262 to 10,519 s each on 4 vCPUs (AMD EPYC, Intel Xeon).", "r²SCAN+rVV10 relaxation in VASP, 6 runs (99 atoms): 401 to 2,779 s each on 16 vCPUs (AMD EPYC, Intel Xeon).", "r²SCAN response to a field in VASP, 4 runs (99 atoms): 768 to 1,170 s each on 16 vCPUs (Intel Xeon).", "r²SCAN response to a field in VASP (again, by damped steps, as the Born charges had missed their sum rule), 2 runs (99 atoms): 854 to 1,179 s each on 16 vCPUs (AMD EPYC).", "r²SCAN+rVV10 force constants in VASP, 4 runs (99 atoms): 790 to 1,232 s each on 16 vCPUs (AMD EPYC, Intel Xeon).", "r²SCAN+rVV10 elastic constants in VASP, 6 runs (99 atoms): 1,498 to 4,752 s each on 16 vCPUs (AMD EPYC, Intel Xeon).", "HSE06 levels in VASP, 4 runs (99 atoms): 138 to 166 s each on 16 vCPUs (AMD EPYC, Intel Xeon).", "r²SCAN optical spectrum in VASP, 4 runs (99 atoms): 443 to 949 s each on 16 vCPUs (AMD EPYC, Intel Xeon)."]}